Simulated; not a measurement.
{"formula": "Fr2Zn3S4", "space_group": "Ibam", "property": "relaxed structure and formation energy", "method": {"name": "r²SCAN+rVV10", "program": "dft", "known_error": "On compounds with a large volume per atom in our tests, it missed measured formation enthalpies by 0.06 eV per atom and volumes by 1.7% on average."}, "notes": ["A learned potential took the relaxation's first steps, and DFT finished it. No distortion of lower symmetry was looked for, except any that an order of spins or orbitals brings, so the crystal may be unstable against one.", "The values with spin–orbit coupling rest on a further run, with no atom moved. All the others leave it out.", "The hull is built from a list of measured and predicted phases of these elements, in the same method. Most of those were relaxed by a learned potential and then loosely by DFT, which in a few left the potential's cell as it was.", "A label such as Zn1 counts that element's sites, in the structure's order.", "Our list of phases has no other structure of this formula, so none was compared.", "Nearly all the compounds of Fr from which the hull is built are copies of like elements' compounds, so a missing competing phase is likelier than usual.", "Francium has no stable isotope, so this crystal is radioactive.", "The gap in r²SCAN+rVV10 is typically 20 to 30% too narrow, by our tests."], "values": {"formation_energy_eV_per_atom": -1.153, "energy_above_hull_meV_per_atom": 0, "band_gap_eV": 3.15, "gap_is_direct": true, "least_direct_gap_eV": 3.15, "density_g_per_cm3": 5.49, "volume_Å3_per_atom": 25.9, "magnetic_order": "none", "formation_energy_with_spin_orbit_eV_per_atom": -1.154, "band_gap_with_spin_orbit_eV": 3.09, "least_direct_gap_with_spin_orbit_eV": 3.09, "dimensions_of_bonding": 3, "is_polar": false, "nearest_neighbours_Å": {"Zn–S": 2.32, "Fr–S": 3.58}, "neighbours": {"Fr": "8 S at 3.58 to 3.75 Å [FrS₈ cube]", "Zn1": "4 S at 2.37 Å [ZnS₄ tetrahedron, angles 100 to 114°]", "Zn2": "4 S (2 at 2.32 and 2 at 2.42 Å) [ZnS₄ tetrahedron, angles 97 to 126°]", "S": "3 Zn (1 at 2.32, 1 at 2.37 and 1 at 2.42 Å) and 4 Fr at 3.58 to 3.75 Å"}, "shortest_distances_of_other_pairs_Å": {"Zn–Zn": 2.97, "Fr–Fr": 3.88, "Fr–Zn": 3.96}, "lowest_mixture_of_other_formulas": [{"formula": "Fr2ZnS2", "space_group": "Ibam", "share_of_atoms": 0.556, "formation_energy_eV_per_atom": -1.228, "structure_is_by_analogy": true}, {"formula": "ZnS", "space_group": "F-43m", "share_of_atoms": 0.444, "formation_energy_eV_per_atom": -0.973, "structure_is_from": "the Materials Project"}], "energy_above_that_mixture_meV_per_atom": -39}, "structure": {"cell": {"a": 5.83, "b": 11.36, "c": 14.076}, "sites": [["Fr", "8j", 0.2355, 0.3791, 0], ["Zn", "4a", 0, 0, 0.25], ["Zn", "8g", 0, 0.2745, 0.25], ["S", "16k", 0.2204, 0.1333, 0.1587]], "relaxed_in": "r²SCAN+rVV10", "before_relaxation": {"source": "a guess, made by putting other elements into another crystal's structure, with its cell estimated from like compounds, by learned potentials and a fit to DFT's volumes", "space_group": "Ibam", "cell": {"a": 5.884, "b": 11.472, "c": 14.107}, "sites": [["Fr", "8j", 0.2342, 0.3794, 0], ["Zn", "4a", 0, 0, 0.25], ["Zn", "8g", 0, 0.2744, 0.25], ["S", "16k", 0.2205, 0.1332, 0.1573]]}}, "notes_on_the_results": {"notes": ["Through its 4 S, Zn1 shares edges with 2 Zn, and corners with 4 Zn (Zn–S–Zn 112°). Through its 4 S, Zn2 shares edges with 3 Zn, and corners with 2 Zn (Zn–S–Zn 112°). That count leaves out Fr.", "The formation energy is relative to bcc Fr (a calculated form, as the solid has never been made), hcp Zn and orthorhombic S₈.", "The relaxed crystal is itself among the listed phases, one built by analogy with a form of Cs₂Zn₃S₄.", "No moments survive from a start with parallel spins.", "The band gap is direct, at Γ."]}, "run_times": {"relaxation_and_ground_state": ["The learned potential PET-MAD, first guess at the structure, which DFT may not use (18 atoms): 16 s on 4 vCPUs (AMD EPYC).", "r²SCAN+rVV10 single point, 2 runs (18 atoms, 24 k-points): 47 s (spin-polarised) and 59 s on 4 vCPUs.", "r²SCAN+rVV10 single point (18 atoms, 80 k-points): 21 s on 16 vCPUs (Intel Xeon).", "r²SCAN+rVV10 relaxation (18 atoms, 24 k-points, 6 steps): 80 s on 16 vCPUs (Intel Xeon).", "r²SCAN+rVV10 single point with band energies (18 atoms, 24 k-points, bands at 58 k-points): 15 s on 16 vCPUs (AMD EPYC).", "r²SCAN+rVV10 single point with band energies (18 atoms, 24 k-points, bands at 4 k-points): 44 s on 4 vCPUs (Intel Xeon).", "r²SCAN+rVV10+SOC single point with band energies (18 atoms, 24 k-points, bands at 9 k-points): 2.0 min on 16 vCPUs (Intel Xeon).", "Together these used 74 vCPU-minutes."]}}